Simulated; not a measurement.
{"formula": "Mg3Au2Zn2", "space_group": "Cmmm", "property": "electric field gradients and quadrupole couplings", "method": {"name": "r²SCAN", "program": "dft", "known_error": "These runs use's own PAW data, which differ from the ground state's."}, "notes": ["The gradients are for atoms at rest. Vzz is the tensor's principal value of largest size. A coupling is the size of eQVzz/h, for the isotope's tabulated quadrupole moment Q (Stone, IAEA, INDC(NDS)-0833, 2021). A site's number counts its element's sites in the structure's order.", "Spin–orbit coupling is left out, which can move the gradients at and beside Au. In our tests it moved some heavy elements' by next to nothing, and Bi's in Bi₂Se₃ by over half."], "caution": "Some of these results are doubtful; see the notes after them.", "values": {"sites": {"Mg1": {"Vzz_1e21_V_per_m2": 0.26, "asymmetry": 0.42, "isotope": "25Mg", "quadrupole_coupling_size_MHz": 1.27, "highest_NQR_line_MHz": 0.37}, "Mg2": {"Vzz_1e21_V_per_m2": 0.26, "asymmetry": 0.12, "isotope": "25Mg", "quadrupole_coupling_size_MHz": 1.24, "highest_NQR_line_MHz": 0.369}, "Au": {"Vzz_1e21_V_per_m2": -12.2, "asymmetry": 0.17, "Vzz_axis": "along b (along its bonds to Au and Zn)", "isotope": "197Au", "quadrupole_coupling_size_MHz": 161, "highest_NQR_line_MHz": 80.8}, "Zn": {"Vzz_1e21_V_per_m2": 6.9, "asymmetry": 0.01, "isotope": "67Zn", "quadrupole_coupling_size_MHz": 20.4, "highest_NQR_line_MHz": 6.11}}}, "structure": {"cell": {"a": 4.062, "b": 19.103, "c": 3.089}, "sites": [["Mg", "2a", 0, 0, 0], ["Mg", "4i", 0, 0.1533, 0], ["Au", "4j", 0, 0.4233, 0.5], ["Zn", "4j", 0, 0.2852, 0.5]], "relaxed_in": "r²SCAN", "starting_structure": "a calculated one from the Alexandria database"}, "ground_state": {"method": "r²SCAN", "program": "dft", "energy_above_hull_meV_per_atom": 74, "magnetic_order": "none"}, "notes_on_the_results": {"notes": ["By Löwdin's projections in the DFT code, Au's d orbitals hold 9.80 electrons, and dxy + dx²−y² − (dxz + dyz)/2 − dz² is +0.03, with z along the axis of Vzz. These counts move charge from anions to cations, so they compare only between sites with like neighbours, and to about 0.03 electron. A positive imbalance makes Vzz more positive, but uneven p orbitals, which aren't counted, often outweigh it.", "The gradient at Au is less sure than the known error says. Those of linear gold(I) were 11 to 38% too small, and those of square-planar gold(III) up to 1.9 mm/s off, most of all where the measured one is near zero.", "At Mg1, Mg2 and Zn, a coarser mesh of k-points may change the gradient by up to a quarter, or by 0.04 × 10²¹ V/m² where it is small."]}, "run_times": {"this_property": ["r²SCAN single point with electric field gradients (7 atoms, 3,250 k-points): 52 s on 4 vCPUs (Intel Xeon).", "r²SCAN single point with electric field gradients on a coarser k-mesh as a check (7 atoms, 1,536 k-points): 61 s on 4 vCPUs (Intel Xeon).", "r²SCAN single point (7 atoms, 720 k-points): 24 s on 4 vCPUs (Intel Xeon).", "Together these used 9.1 vCPU-minutes."]}}